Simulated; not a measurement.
{"formula": "BaTa2O6", "space_group": "P-31m", "property": "point defect", "of": {"defect": "interstitial Ba"}, "method": {"name": "HSE06 supercell at one k-point, with the atoms held where r²SCAN left them after a search in PBEsol, and corrected for its size", "program": "VASP 6.6.1, with our DFT code for the band gap and the permittivities, and pydefect 0.10.1 for the correction"}, "notes": ["Charges from +2 to 0 were calculated, in a supercell of 72 atoms whose images lie 10.7 Å apart. There, at one mean-value k-point, away from Γ, VASP relaxed seven defect structures with PBEsol, and then, with r²SCAN, the best at each charge that the defect held. A relaxation stops, often at its first step in the second functional, once it is predicted to gain under 4 meV more in the first or 8 meV in the second, and that gain is counted. One that runs out of steps may have up to 50 meV left. The size correction (after Kumagai and Oba) uses a static permittivity of 9.5 to 18.3 by axis.", "Only its likeliest places were calculated, so a lower one may have been missed. Only the nearest neighbours are listed, so longer bonds may be left out.", "The remaining notes are on the crystal's structure and ground state.", "In a wide-gap oxide of Ti, V, Nb, Ta, Mo or W, the gap in r²SCAN is typically 0 to 15% below the measured edge of absorption, by our tests."], "caution": "Some of these results are doubtful; see the notes after them.", "structure": {"cell": {"a": 5.351, "c": 5.679}, "sites": [["Ba", "1a", 0, 0, 0], ["Ta", "2d", "1/3", "2/3", 0.5], ["O", "6k", 0.3953, 0, 0.303]], "relaxed_in": "r²SCAN", "starting_structure": "a calculated one from the Alexandria database"}, "values": {"host_band_gap_eV": 5.93, "stable_charges": [2, 1, 0], "further_charges_may_be_stable": true, "transition_levels": [{"charges": "+2/+1", "above_valence_band_eV": 4.97, "below_conduction_band_eV": 0.96}, {"charges": "+1/0", "above_valence_band_eV": 5.04, "below_conduction_band_eV": 0.89}]}, "ground_state": {"method": "r²SCAN", "program": "our DFT code", "energy_above_hull_meV_per_atom": 17, "magnetic_order": "none"}, "notes_on_the_results": {"notes": ["VASP then ran HSE06 on three of the defect's structures and on the perfect cell, with the atoms held. Those are the states that were stable in r²SCAN or might become so, and the hybrid hasn't tested any other charge. The valence-band top is the perfect cell's highest level, moved by r²SCAN's step from its k-point to the true top, and the gap of 5.9 eV is HSE06's by our DFT code. These values leave out spin–orbit coupling, which narrows the ground state's gap by 0.05 eV.", "As the Fermi level rises through the gap, the defect's charge goes from +2 to +1, then 0. (+2/+1) lies 4.97 eV above the valence-band top and 0.96 eV below the conduction-band bottom. (+1/0) lies 5.04 eV above the valence-band top and 0.89 eV below the conduction-band bottom. No negative state was found to be stable in the gap.", "Counting from the valence-band top, the study from r²SCAN's energies, in the same gap, has (+2/+1) at 4.79 eV; (+1/0) at 4.90 eV.", "At a charge of +2, it has 6 O at 2.58 Å. At a charge of +1, with one unpaired electron and 64% of the atoms' spin on two Ta, it has 6 O at 2.60 Å. At a charge of 0, it has 6 O at 2.62 Å and 2 Ta at 3.07 Å.", "No run was made at a negative charge, since the search stops where PBEsol shows no level of the defect's own for more electrons, so such a state isn't ruled out.", "The charge +1 is stable by only 0.04 eV, which is within this method's error, so it may not be stable at all. In such a compound of Ta, HSE06's gap may be too wide as well as too narrow, and the levels' depths err with it.", "The remaining notes are on the crystal's structure and ground state.", "The crystal lies 17 meV per atom above another structure of this formula, one built by analogy with a form of BaNb₂O₆, in space group Pbam."], "on_the_method": {"known_error": "This sort of defect wasn't checked systematically, but donors' levels deeper than 0.1 eV were 0.3 eV from measured ones on average, and anion vacancies' 0.5 eV."}}, "run_times": {"this_property": ["Our DFT code, r²SCAN single point (9 atoms, 81 k-points): 4 s on 4 vCPUs (AMD EPYC 9R45).", "Our DFT code, HSE06 single point with band energies (9 atoms, 4×4×4 k-mesh, bands at 5 k-points): 67 s on 16 vCPUs (Intel Xeon).", "Our DFT code, r²SCAN single point with band energies (9 atoms, 180 k-points, bands at 4 k-points): 8 s on 4 vCPUs (Intel Xeon 6975P-C).", "Our DFT code, r²SCAN DFPT Γ-point phonons, permittivity and Born charges with their ground state (9 atoms, 81 k-points, further k-points of its own for the field's response): 13 s on 16 vCPUs (AMD EPYC).", "pydefect, finite-size charge corrections, 9 runs: 2 to 4 s each on 4 vCPUs, summing to 27 s.", "Its runs, timed or not, include those on the perfect crystal, and the semilocal search for the defect's structures."]}}